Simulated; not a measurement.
{"formula": "HgTe", "space_group": "F-43m", "property": "relaxed structure and ground state", "method": {"name": "r²SCAN+D3", "program": "dft", "in_general": "The crystal is relaxed with density functional theory in a plane-wave PAW code, using r²SCAN+D3, with spin. That is r²SCAN, a meta-GGA functional, with the D3(BJ) correction for dispersion forces. DFT starts from a learned potential's guess (PET-MAD or PET-OMat) where that lies near the starting structure, and from the starting structure too where the guess goes far. A few collinear magnetic orders are tried wherever a moment survives, and the relaxation keeps the starting symmetry unless such an order lowers it. All this is at 0 K, for perfectly ordered crystals, without zero-point energy, spin–orbit coupling or a Hubbard U. D3 adds an attraction between pairs of atoms, whose strength goes by their elements and their numbers of neighbours. It is used with Becke–Johnson damping and without its three-body term. D4 has one, but its pair terms differ too, since they depend on charges and have other fitted numbers. In the binding between layers, chains or molecules, that difference outweighed the triples in about half of 38 crystals that we compared. For some elements the pairs' strength can change abruptly with the number of neighbours, which put steps of up to 75 meV per atom in the energies of their measured crystals as we scaled the cells. Such steps turned up with Cr, Mn, Fe, Co, Ni, Ge, Mo, Tc, Ru, Pd, In, Sn, W, Re, Tl and Pb, though seldom with some of them."}, "values": {"volume_Å3_per_atom": 34.83, "density_g_per_cm3": 7.82, "formation_energy_eV_per_atom": -0.177, "band_gap_eV": 0.0, "magnetic_order": "none"}, "structure": {"cell": {"a": 6.532}, "sites": [["Hg", "4a", 0, 0, 0], ["Te", "4c", 0.25, 0.25, 0.25]], "relaxed_in": "r²SCAN+D3", "starting_structure": "a measured one from the Crystallography Open Database", "before_relaxation": {"space_group": "F-43m", "cell": {"a": 6.46}, "sites": [["Hg", "4a", 0, 0, 0], ["Te", "4c", 0.25, 0.25, 0.25]]}}, "measured": ["Measured at an unlisted temperature: a = 6.460 Å (Delves and Lewis, Journal of Physics and Chemistry of Solids 24, 549, 1963; COD 1537778). The relaxed volume is 3.4% larger."], "notes_on_the_results": {"notes": ["Relaxed HgTe: space group F-43m, 2 atoms in the primitive cell, 34.83 Å³ per atom, 7.82 g/cm³", "Neighbours: Hg has 4 Te at 2.83 Å [HgTe₄ tetrahedron]. Te has 4 Hg at 2.83 Å.", "Formation energy: −0.177 eV per atom, from solid Hg (space group R-3m) and trigonal Te (space group P3_121).", "Magnetism: no moments. No lower state came from starting with parallel spins.", "Band gap (r²SCAN+D3): none, or under 0.05 eV, as the valence and conduction bands touch or nearly do. The density of states at the Fermi level, averaged over about 0.1 eV, is under 0.02 per eV per atom."]}, "run_times": {"this_calculation": ["r²SCAN+D3 single point, 4 runs (2 atoms): from 2 s (9×9×9 k-mesh, light settings) to 20 s (9×9×9 k-mesh, spin-polarised, light settings) on 4 vCPUs (Intel Xeon), summing to 30 s.", "r²SCAN+D3 relaxation, 2 runs (2 atoms): 79 s (15×15×15 k-mesh, 3 steps) and 95 s (11×11×11 k-mesh, 5 steps) on 4 vCPUs (Intel Xeon).", "r²SCAN+D3 single point with band energies, 3 runs (2 atoms, 9×9×9 k-mesh): from 2 s (bands at 2 k-points) to 14 s (bands at 108 k-points) on 4 vCPUs (Intel Xeon), summing to 25 s.", "s-dftd3, D3 dispersion energies at several volumes (2 atoms): 1 s on 4 vCPUs (AMD EPYC).", "Together these used 15 vCPU-minutes."]}}